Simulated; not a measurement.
{"formula": "BaCdBiF", "space_group": "P4/nmm", "property": "band gap", "method": {"name": "HSE06, without phonons or spin–orbit coupling, but for the values that name the coupling", "program": "dft", "known_error": "In our tests on 56 compounds of Tl, Pb or Bi, HSE06 without spin–orbit coupling missed the measured gap by 0.5 eV on average, and was usually too wide."}, "notes": ["The change that spin–orbit coupling makes to the gap is from HSE06 made self-consistent with it.", "The gap with the coupling is the one to compare with measurement.", "In our tests on 16 gaps under 4 eV, HSE06 with the coupling was 0.2 eV narrower than measured on average, and it can be 1 eV narrower in an ionic crystal."], "caution": "Some of these results are doubtful; see the notes after them.", "values": {"band_gap_eV": 0.75, "gap_type": "direct", "valence_top_at": "Γ", "conduction_bottom_at": "Γ", "least_direct_gap_eV": 0.75, "band_gap_with_spin_orbit_eV": 0.11, "least_direct_gap_with_spin_orbit_eV": 0.11}, "structure": {"origin_choice": 2, "cell": {"a": 4.661, "c": 9.686}, "sites": [["Ba", "2c", 0.25, 0.25, 0.3634], ["Cd", "2a", 0.75, 0.25, 0], ["Bi", "2c", 0.25, 0.25, 0.806], ["F", "2b", 0.75, 0.25, 0.5]], "relaxed_in": "r²SCAN+rVV10", "starting_structure": "a calculated one, made by putting other elements into a structure from the Materials Project or the Crystallography Open Database and relaxing it with the learned potential PET-OMat"}, "ground_state": {"method": "r²SCAN+rVV10", "program": "dft", "energy_above_hull_meV_per_atom": 0, "band_gap_eV": 0.47, "band_gap_with_spin_orbit_eV": 0.0, "magnetic_order": "none"}, "notes_on_the_results": {"notes": ["In so narrow a gap the coupling may have inverted the bands, which this calculation doesn't check."]}, "run_times": {"this_property": ["HSE06 single point (8 atoms, 64 k-points): 13 s on 16 vCPUs (Intel Xeon).", "HSE06+SOC single point (8 atoms, 64 k-points): 2.9 min on 16 vCPUs (Intel Xeon).", "HSE06+SOC single point with band energies, 2 runs (8 atoms, 64 k-points, bands at 3 k-points): 4.0 to 4.3 min each on 16 vCPUs (Intel Xeon).", "Together these used 3.0 vCPU-hours."]}}